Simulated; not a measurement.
{"what": "Modifying a surface, as before an etch: O replaced by S, on bare anatase TiO₂(101)", "coverage": "4 exchanges in the cell, which is 3.4 per nm², or 2/3 for each (1×1) cell of the unreconstructed face", "series": "The coverage changes, through 1, 2, 3, 4, 6 and 9 in the cell.", "method": "Plane-wave PAW DFT in our DFT code, with a smooth cutoff centred on 570 eV, a Γ-centred 2×2 mesh, a dipole correction, and Gaussian smearing of 0.02 eV, extrapolated to zero. Slabs and gases were relaxed in r²SCAN+rVV10. RPBE, rev-vdW-DF2 and HSE06 are single points on the r²SCAN+rVV10 structures and lattice, and of those only rev-vdW-DF2 has dispersion. The cell keeps the untreated lattice, so a modified layer can be strained. Energies have no zero-point, thermal or spin–orbit terms, and none is a barrier. Each slab's energy had a search for lower electronic states, spin-polarised ones included (a lighter one in HSE06). Each gas is the lowest of a few shapes, in each functional's own lowest spin, which needn't be the measured ground state.", "starting_surface": "Ti₄₈O₉₆, over 116.0 Å². The slab was cut from the bulk crystal, with 4 corrugated layers, of which the lowest is held. Its back is bare and relaxed.", "search": "Basin hopping with short anneals, on the learned potentials PET-MAD-XS and PET-MAD-S (1.6), which have no spin, tried 6,842 structures, with the added atoms on the surface, in its bonds and beneath it. The surface's own atoms could move, but none was added or lost beyond the exchange, which fixes only the net composition. A structure didn't count if a molecule had come off, if two like added atoms had bonded, if one lay among the held atoms, or if it stood over 6 Å above the starting top. DFT calculated 15 of them and relaxed 3, with PET-MAD-S choosing the optimiser's steps. The lowest in this cell needn't be the real surface's form, nor one that it can reach.", "known_errors": "This surface's values haven't been checked against measurements. On elemental metals, r²SCAN+rVV10 overbound 14 measured adatoms by a mean 12% of their bonds (0.41 eV), and RPBE erred by 5%. Against nine measured enthalpies of reactions among main-group gases, the bare electronic energies were off by a mean 2% (0.16 eV) in r²SCAN+rVV10, 8% in RPBE, 5% in rev-vdW-DF2 and 2% in HSE06. Against four of tungsten's fluorides, which also lack spin–orbit coupling, r²SCAN+rVV10 overbound by a mean 7% (0.9 eV). Removal energies haven't been checked against measurements, and aren't etch rates. They can jump by several eV between coverages, with how well the hole heals. Of about 1,600 whose remaining atoms another calculation also reached, a fifth were over 10% lower with the rest in its lowest known form. RPBE's removal energies can be far below the others'. In one test each on Si, TiN and HfO₂, relaxing the slabs in RPBE at its own volume raised them by 1, 5 and 19% (up to 0.65 eV), which closed under a fifth of that difference. A second search, twice as hard and from another seed, ended over 0.05 eV a cell above or below the first in 3 of 78 plain overlayers, and in 33 of 76 rebuilt layers. Those 33 differed by a median 3% of the mean reaction energy (0.04 eV), and four by over 10%. On the same structures and one k-point, VASP differed from our DFT code by a mean 0.7% in both 173 reaction energies (0.01 eV) and 100 removal energies (0.03 eV).", "lowest_structure_in_r²SCAN+rVV10": "The added atoms lie on the surface, and break none of its back bonds.", "reaction_energies_eV (negative is downhill)": [{"reaction": "O(surface) + H₂S(g) → S(surface) + H₂O(g)", "mean_from_the_starting_surface": {"r²SCAN+rVV10": 0.22, "RPBE": 0.38, "rev-vdW-DF2": 0.23, "HSE06": 0.24}, "methods_on_its_sign": "they agree", "mean_from_3_to_4_in_the_cell": {"r²SCAN+rVV10": 0.28, "RPBE": 0.4, "rev-vdW-DF2": 0.27, "HSE06": 0.31}}, {"reaction": "O(surface) + 1/2 S₂(g) → S(surface) + 1/2 O₂(g)", "mean_from_the_starting_surface": {"r²SCAN+rVV10": 1.88, "RPBE": 1.98, "rev-vdW-DF2": 1.88, "HSE06": 1.92}, "methods_on_its_sign": "they agree"}], "the_modified_layer": {"about": "All in r²SCAN+rVV10, as means over each group. For the surface's own atoms, two numbers are the values before and after the modification. Bonds are judged by distance. A back bond joins two of the starting surface's atoms, other than H and terminal groups, and counts as broken once it's 25% longer or another atom has gone into it. ICOHP (more negative for a stronger covalent bond, and not a bond energy) and the bond order ICOBI come from our DFT code's own, still provisional projection, and compare only between bonds of the same elements. Bader's charges are left out where their basins are in doubt. Löwdin's depend on the projection, and show only trends.", "added_atoms": [{"atoms": "4 S, bonded to 2 Ti", "height_over_those_Å": 1.75, "Bader_charge_e": -0.84, "Löwdin_charge_e": -0.39, "S–Ti": {"length_Å": 2.305, "range_Å": [2.24, 2.37], "ICOHP_eV": -4.3, "ICOBI": 1.03}}], "lowest_and_highest_added_atom_over_the_starting_top_Å": [0.58, 0.61], "mean_distance_to_the_nearest_like_added_atom_Å": {"S": 4.18}, "the_surface's_atoms": [{"atoms": "8 Ti, bonded to 1 S of the added atoms", "rise_Å": -0.02, "Bader_charge_e": [2.32, 2.21], "change_of_Löwdin_charge_e": -0.14, "back_bonds_an_atom": {"before": 5.5, "kept": 4.5, "lost_in_the_exchange": 1.0}, "kept_back_bonds": {"to": "O", "length_Å": [1.971, 1.949], "ICOHP_eV": [-4.08, -4.22], "ICOBI": [0.606, 0.618]}}], "broken_back_bonds_in_the_cell": 0}, "levels_eV": {"about": "The edges are the highest filled and lowest empty levels on the mesh, from the vacuum over the top face. The whole slab's are often states of its untreated back, so the upper half's take only levels with a third or more of their weight above about the starting slab's middle, and can jump by 1 eV or more as a level crosses that share. They are a thin slab's, which may be surface states, and aren't the bulk's ionisation energy or electron affinity.", "edges": {"r²SCAN+rVV10": {"before": {"whole_slab": [-7.74, -5.0], "upper_half": [-7.74, -5.0]}, "after": {"whole_slab": [-7.0, -5.57], "upper_half": [-7.0, -5.57]}}, "HSE06": {"before": {"whole_slab": [-8.47, -4.59], "upper_half": [-8.47, -4.59]}, "after": {"whole_slab": [-7.35, -5.18], "upper_half": [-7.35, -5.18]}}}, "rise_of_the_vacuum_level_over_the_held_atoms'_potential": {"r²SCAN+rVV10": 0.61, "RPBE": 0.61, "rev-vdW-DF2": 0.5, "HSE06": 0.63}}, "other_structures": {"others_that_r²SCAN+rVV10_relaxed_to_within_0.01_to_0.2_eV_a_cell": 0, "some_with_other_sites_or_bonds (which needn't be the next lowest)": [{"r²SCAN+rVV10_energy_above_this_one_eV_a_cell": 1.48, "added_atoms": "3 S bonded to 2 Ti; 1 S bonded to 3 Ti, with at least one of those over 0.6 Å above it. Broken bonds of the surface's own: 0."}]}, "structure": {"about": "Relaxed in r²SCAN+rVV10, in Cartesian Å, and without its 102 deepest atoms.", "cell": [[11.325, 0.0, 0.0], [0.0, 10.247, 0.0], [0.0, 0.0, 32.0]], "added": ["S 11.32 7.83 15.41", "S 9.42 2.68 15.38", "S 1.91 2.68 15.38", "S 5.66 2.67 15.38"], "others": ["O 3.76 7.76 14.80", "O 7.57 7.76 14.80", "O 5.66 5.68 14.16", "O 1.91 5.67 14.11", "O 9.41 5.67 14.11", "O 7.54 0.48 14.09", "O 3.78 0.48 14.09", "O 11.32 0.53 14.04", "Ti 11.32 6.13 13.96", "Ti 3.78 6.17 13.93", "Ti 7.54 6.17 13.93", "Ti 1.91 0.98 13.92", "Ti 9.41 0.98 13.92", "Ti 5.66 0.96 13.92", "O 11.32 4.23 13.37", "Ti 3.77 8.92 13.37", "Ti 7.55 8.92 13.37", "O 5.66 9.27 13.37", "Ti 5.66 3.88 13.36", "Ti 1.90 3.89 13.35", "Ti 9.42 3.89 13.35", "O 9.43 9.30 13.34", "O 1.89 9.30 13.34", "Ti 11.32 9.01 13.34", "O 7.54 4.23 13.33", "O 3.79 4.23 13.33", "O 11.32 7.15 12.51", "O 5.66 2.04 12.50", "O 1.91 2.04 12.50", "O 9.41 2.04 12.50", "O 3.80 7.09 12.41", "O 7.52 7.09 12.41", "O 9.44 4.24 11.34", "O 1.88 4.24 11.34", "O 11.32 9.36 11.34", "O 5.66 4.25 11.34", "O 3.78 9.35 11.33", "O 7.54 9.35 11.33"]}, "run_times": ["r²SCAN+rVV10 relaxation of the starting surface in our DFT code, with other functionals' single points (144 atoms): 764 s on 16 vCPUs (AMD EPYC).", "r²SCAN+rVV10 relaxations of a gas in our DFT code, with other functionals' single points, 4 runs (2 to 3 atoms): 143 to 800 s each on 8 vCPUs (AMD EPYC).", "relaxations with the treatment undone, on the learned potential PET-MAD-S (1.6): 205 s on 16 vCPUs (Intel Xeon).", "HSE06 single points in our DFT code, from r²SCAN+rVV10's states (144 atoms): 64 s on one H100.", "basin hopping on the learned potentials PET-MAD-XS and PET-MAD-S (1.6), 2 runs (144 atoms): 1,282 to 1,504 s each on 16 vCPUs (AMD EPYC, Intel Xeon).", "r²SCAN+rVV10 relaxations of a coverage's candidates in our DFT code, with other functionals' single points (144 atoms): 3,164 s on 16 vCPUs (Intel Xeon 6975P-C).", "HSE06 single points in our DFT code, from r²SCAN+rVV10's states (144 atoms): 5,062 s on 32 vCPUs (Intel Xeon)."]}